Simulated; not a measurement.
{"formula": "NbSe2", "space_group": "R3m", "property": "relaxed structure and formation energy", "method": {"name": "r²SCAN+rVV10", "program": "dft", "known_error": "On layered crystals in our tests, it missed measured formation enthalpies by 0.08 eV per atom and volumes by 1.9% on average. Its competing phases and elements may have used any of our builds. Put on one zero, their energies agreed within 0.13 meV per atom in nine of ten, but about one magnetic run in fifty ended in another state."}, "notes": ["A learned potential took the relaxation's first steps, and DFT finished it. No distortion of lower symmetry was looked for, except any that an order of spins or orbitals brings, so the crystal may be unstable against one.", "The hull is built from a list of measured and predicted phases of these elements, in the same method. Most of those were relaxed by a learned potential and then loosely by DFT, which in a few left the potential's cell as it was.", "In our tests the cohesive energies of 22 transition metals missed by 0.4 eV per atom on average, and a compound carries its elements' errors in proportion.", "The states at the Fermi level are averaged over about 0.1 eV.", "A label such as Se1 counts that element's sites, in the structure's order.", "The formation energy is relative to bcc Nb and trigonal Se.", "r²SCAN+rVV10 can give a metal moments that are too large, or that the real one lacks, and can choose the wrong order."], "caution": "Some of these results are doubtful; see the notes after them.", "values": {"formation_energy_eV_per_atom": -1.008, "energy_above_hull_meV_per_atom": 0, "cohesive_energy_eV_per_atom": 5.07, "band_gap_eV": 0.0, "states_at_fermi_level_per_eV_per_atom": 0.36, "unenhanced_sommerfeld_coefficient_mJ_per_K2_per_mol_of_atoms": 0.85, "density_g_per_cm3": 6.17, "volume_Å3_per_atom": 22.49, "magnetic_order": "ferromagnetic", "kind_of_order_is_decided_in_this_method": false, "net_moment_μB_per_formula_unit": 0.89, "dimensions_of_bonding": 2, "is_polar": true, "nearest_neighbours_Å": {"Nb–Se": 2.61}, "neighbours": {"Nb": "6 Se at 2.61 Å and 6 Nb at 3.47 Å [NbSe₆ trigonal prism]", "Se1": "3 Nb at 2.61 Å", "Se2": "3 Nb at 2.61 Å"}, "lowest_mixture_of_other_formulas": [{"formula": "Nb7Se12", "space_group": "C2/m", "share_of_atoms": 0.704, "formation_energy_eV_per_atom": -1.029, "structure_is_by_analogy": true}, {"formula": "NbSe3", "space_group": "P2_1/m", "share_of_atoms": 0.296, "formation_energy_eV_per_atom": -0.801, "structure_is_from": "the Materials Project"}], "energy_above_that_mixture_meV_per_atom": -46}, "measured": ["Measured at an unlisted temperature: a = 3.450 Å and c = 18.880 Å (Brown and Beerntsen, Acta Crystallographica 18, 31, 1965; COD 2310533). The relaxed volume is 4.0% larger. In the measured cell, the relaxed fractional coordinates put every atom within 0.07 Å of its measured place.", "Measured on NbSe2 (P63/mmc): Sommerfeld coefficient 6.83 mJ/(K²·mol of atoms).", "Measured on NbSe2 (P63/mmc): Sommerfeld coefficient 6.36 mJ/(K² mol of atoms) (from 0.6 to 10 K, by relaxation calorimetry, on a single crystal).", "Measured on NbSe2 (2H, P63/mmc): Sommerfeld coefficient 6.17 mJ/(K²·mol of atoms).", "Measured on NbSe2 (2H, P63/mmc): band gap 0 eV (a metal, no gap).", "Measured on NbSe2 (P63/mmc): density 6.28 g/cm³.", "Measured on NbSe2 (2H, P63/mmc): density 6.3 g/cm³.", "Measured on NbSe2 (hexagonal, P63/mmc): density 6.3 g/cm³ (298 K).", "Measured: volume 21.62 Å³/atom (diffraction)."], "structure": {"cell": {"a": 3.473, "c": 19.383}, "sites": [["Nb", "3a", 0, 0, 0], ["Se", "3a", 0, 0, 0.2474], ["Se", "3a", 0, 0, 0.4196]], "relaxed_in": "r²SCAN+rVV10", "before_relaxation": {"source": "a calculated one from the Alexandria database", "space_group": "Fmm2", "cell": {"a": 3.479, "b": 13.43, "c": 6.006}, "sites": [["Nb", "4a", 0, 0, 0], ["Se", "8c", 0, 0.1256, 0.3337]]}}, "notes_on_the_results": {"notes": ["The crystal's relaxation began in space group Fmm2 with 3 atoms in the primitive cell, and didn't keep that symmetry, though it ended within 0.03 Å of some that it had lacked.", "Through its 6 Se, Nb shares edges with 6 Nb.", "The strongest bonds, judged by their lengths, form layers, and the shortest contact between those is Se–Se at 3.71 Å.", "Another structure of this formula, a measured one (COD 1539310) in space group P6_3/mmc, lies 1 meV per atom below the crystal, which counts as a tie, and has nearly the same volume.", "The relaxed crystal is itself among the listed phases, one from the Materials Project, and the Materials Project or the COD lists a sample in its space group.", "The magnetic order is undecided, since the lowest states are too close to rank with confidence."]}, "run_times": {"relaxation_and_ground_state": ["The learned potential PET-MAD, first guess at the structure, which DFT may not use (3 atoms): 20 s on 4 vCPUs (Intel Xeon).", "r²SCAN+rVV10 single point, 10 runs: from 8 s (3 atoms, 448 k-points, light settings) to 17 s (6 atoms, 224 k-points, spin-polarised, light settings) on 4 vCPUs (AMD EPYC), summing to 2.2 min.", "r²SCAN+rVV10 single point, 7 runs (spin-polarised): from 9 s (6 atoms, 240 k-points, light settings) to 26 s (3 atoms, 3,249 k-points) on 16 vCPUs (AMD EPYC), summing to 1.8 min.", "r²SCAN+rVV10 relaxation, 9 runs (spin-polarised): from 9 s (3 atoms, 576 k-points, 7 steps) to 92 s (12 atoms, 960 k-points, 3 steps) on 16 vCPUs (AMD EPYC), summing to 6.5 min.", "r²SCAN+rVV10 single point with band energies, 3 runs (3 atoms, 3,249 k-points, spin-polarised): from 22 s (bands at 66 k-points) to 31 s (bands at 852 k-points) on 16 vCPUs (AMD EPYC), summing to 76 s.", "Together these used 2.7 vCPU-hours."]}}